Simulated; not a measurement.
{"formula": "CuMnO2", "space_group": "C2/m", "property": "phonon spectrum", "method": {"name": "harmonic phonons by finite displacements in r²SCAN+U", "program": "The DFT code for the forces and phonopy 4.13 for the interpolation, with our own scripts for the force constants and sums", "known_error": "In our tests of r²SCAN on magnetic insulators, mostly with a U, the highest optical frequency at Γ, without any longitudinal shift, was typically 1% from the measured one and at worst 35% (17 crystals), and the entropy, which lacks the spins' part, up to 22% too low (4)."}, "notes": ["The force constants are from frozen waves at 20 distinct wavevectors, on a superlattice that is at least 11 Å across.", "Its magnetic state has less symmetry than its space group, as has any distortion that comes with it, which can split modes, and where it makes two kinds of one named point, the softer is listed.", "The LO–TO splitting is from Born charges and ε∞ found by perturbation theory with PBEsol+U, on the crystal as relaxed in PBEsol+U, with a U of 3.9 eV on Mn, so the longitudinal modes and the highest frequency are less sure than the rest.", "The optical frequencies at Γ are without the shift of the longitudinal modes.", "The sums over the modes are given whether or not the crystal survives to each temperature, and leave out anharmonicity, thermal expansion and the spins' part.", "An instability between the calculated wavevectors could be missed, as could a weak one to a uniform strain.", "The Debye temperature is that of a Debye spectrum with the same mean frequency, and can lie far from the usual one, which rests on the sound waves.", "The dispersion's lines are in the reciprocal axes of the conventional cell, and run from Γ up to the wave that doubles the primitive cell. A point with * is interpolated, which is least sure for the lowest branches, and can make a real mode imaginary. At ζ = 0 the longitudinal modes have their shift for that direction. The moments make some equivalent directions unlike. Each line is only one of those, and its indices don't say which.", "Wavevectors q are in the reciprocal axes of the conventional cell.", "The remaining notes are on the crystal's structure and ground state.", "In our tests on oxides, the gap in r²SCAN with a U missed measured ones by 0.5 eV on average, and was about as often too wide as too narrow.", "r²SCAN+U can choose the wrong magnetic order, or give one to a crystal that really has none."], "caution": "The crystal's structure or ground state is in some doubt; see the notes after the results.", "structure": {"cell": {"a": 5.617, "b": 2.895, "c": 5.87, "beta": 103.99}, "sites": [["Cu", "2a", 0, 0, 0], ["Mn", "2d", 0, 0.5, 0.5], ["O", "4i", 0.0937, 0, 0.3197]], "relaxed_in": "r²SCAN+U (U = 1.7 eV on Mn)", "starting_structure": "a calculated one from the Materials Project"}, "values": {"has_imaginary_modes": false, "highest_frequency_cm-1": 710, "optical_frequencies_at_gamma_cm-1": [128, 144, 275, 315, 391, 423, 509, 672, 681], "highest_longitudinal_frequency_at_gamma_cm-1": 705, "frequencies_at_zone_boundary_cm-1": {"q = (0, 0, 1/2)": [45, 57, 98, 106, 218, 219, 346, 360, 417, 492, 694, 709], "q = (1, 0, 0)": [46, 89, 118, 170, 222, 298, 365, 370, 485, 535, 636, 690], "q = (1, 0, 1/2)": [56, 100, 146, 186, 191, 246, 401, 414, 456, 518, 664, 669], "q = (1/2, 1/2, 1/2)": [69, 98, 170, 203, 244, 308, 345, 447, 513, 515, 585, 684], "q = (1/2, 1/2, 0)": [78, 98, 172, 203, 234, 326, 343, 413, 498, 530, 634, 652]}, "dispersion_cm-1": {"(ζ, 0, 0)": {"ζ = 0": [0, 0, 0, 129, 144, 315, 322, 391, 459, 509, 672, 681], "ζ = 1/4*": [37, 41, 67, 143, 147, 315, 323, 387, 466, 514, 663, 685], "ζ = 1/2": [59, 71, 94, 155, 187, 302, 337, 378, 479, 523, 651, 688], "ζ = 3/4*": [53, 85, 112, 166, 217, 295, 356, 372, 485, 532, 640, 690], "ζ = 1": [46, 89, 118, 170, 222, 298, 365, 370, 485, 535, 636, 690]}, "(0, ζ, 0)": {"ζ = 0": [0, 0, 0, 128, 145, 275, 315, 391, 423, 606, 672, 681], "ζ = 1/4*": [70, 84, 101, 146, 249, 263, 329, 373, 458, 602, 652, 662], "ζ = 1/2": [83, 92, 164, 212, 244, 322, 335, 405, 495, 540, 633, 652], "ζ = 3/4*": [63, 97, 144, 207, 270, 280, 367, 421, 451, 545, 641, 664], "ζ = 1": [46, 89, 118, 170, 222, 298, 365, 370, 485, 535, 636, 690]}, "(0, 0, ζ)": {"ζ = 0": [0, 0, 0, 128, 144, 278, 315, 391, 423, 509, 672, 705], "ζ = 1/8*": [14, 17, 63, 124, 140, 274, 318, 394, 416, 507, 675, 706], "ζ = 1/4*": [28, 34, 114, 124, 128, 265, 326, 397, 404, 502, 683, 708], "ζ = 3/8*": [40, 50, 104, 114, 176, 247, 336, 375, 413, 495, 691, 709], "ζ = 1/2": [45, 57, 98, 106, 218, 219, 346, 360, 417, 492, 694, 709]}}, "density_of_states": {"bin_width_cm-1": 40, "percent_of_modes": [0, 7, 11, 6, 8, 7, 6, 4, 6, 6, 6, 4, 4, 6, 3, 4, 8, 4]}, "mean_frequency_cm-1": 339, "mean_frequency_by_element_cm-1": {"Cu": 160, "Mn": 270, "O": 463}, "debye_temperature_of_the_mean_frequency_K": 650, "widest_gap_cm-1": 0, "zero_point_energy_meV_per_atom": 63.0, "vibrational_free_energy_meV_per_atom": {"50 K": 63, "100 K": 61, "200 K": 50, "298 K": 31, "600 K": -62, "1000 K": -241}, "vibrational_entropy_J_per_K_mol_atoms": {"50 K": 1.9, "100 K": 6.2, "200 K": 14.6, "298 K": 21.6, "600 K": 36.7, "1000 K": 48.9}, "isochoric_heat_capacity_J_per_K_mol_atoms": {"50 K": 3.9, "100 K": 8.7, "200 K": 15.6, "298 K": 19.4, "600 K": 23.2, "1000 K": 24.3}, "isochoric_specific_heat_at_298_K_J_per_g_K": 0.516, "mean_on_site_force_constant_N_per_m": {"Cu": 174, "Mn": 303, "O": 227}, "rms_displacement_along_one_axis_at_298_K_Å": {"Cu": 0.113, "Mn": 0.072, "O": 0.08}, "rms_displacement_along_one_axis_at_0_K_Å": {"Cu": 0.05, "Mn": 0.039, "O": 0.054}, "rms_displacement_by_axis_at_298_K_Å": {"Cu": {"a": 0.142, "b": 0.117, "c": 0.072}, "Mn": {"a": 0.077, "b": 0.062, "c": 0.072}, "O": {"a": 0.093, "b": 0.076, "c": 0.071}}}, "measured": ["Measured: highest zone-centre phonon 688.7 cm⁻¹ (powder, Raman scattering).", "Measured: highest zone-centre phonon 679 cm⁻¹ (powder, Raman scattering at room temperature)."], "ground_state": {"method": "r²SCAN+U", "program": "dft", "energy_above_hull_meV_per_atom": 0, "magnetic_order": "antiferromagnetic"}, "notes_on_the_results": {"notes": ["The zone's boundary is listed only where a wave doubles the cell. The softest mode there has 66% of its kinetic energy on Mn and 34% on O, and moves the atoms mostly along a.", "The spectrum has no gap wider than 6 cm⁻¹.", "The forces are those of its calculated antiferromagnetic order at 0 K.", "The remaining notes are on the crystal's structure and ground state.", "In its magnetic order, a distortion strains the crystal by up to 0.3%, which is averaged out in the structure that is given."]}, "run_times": {"this_property": ["r²SCAN+U single point, 146 runs (spin-polarised): from 22 s (8 atoms, 768 k-points) to 7.1 min (32 atoms, 192 k-points) on 16 vCPUs, summing to 4.5 h.", "PBEsol+U single point, 4 runs (8 atoms, spin-polarised): from 8 s (60 k-points, light settings) to 17 s (112 k-points) on 4 vCPUs (AMD EPYC), summing to 42 s.", "PBEsol+U single point, 2 runs (8 atoms, spin-polarised): 17 s (420 k-points) and 20 s (480 k-points) on 16 vCPUs (AMD EPYC).", "PBEsol+U search for the lowest filling of the orbitals, 2 runs (8 atoms, 32 k-points, spin-polarised, light settings): 4 to 5 s each on 4 vCPUs (AMD EPYC).", "PBEsol+U relaxation (8 atoms, 216 k-points, spin-polarised, 5 steps): 20 s on 16 vCPUs (AMD EPYC).", "PBEsol+U single point with band energies, 3 runs (8 atoms, 420 k-points, spin-polarised): from 12 s (bands at 83 k-points) to 24 s (bands at 747 k-points) on 16 vCPUs (AMD EPYC), summing to 48 s.", "PBEsol+U DFPT permittivity and Born charges with their ground state (8 atoms, 240 k-points, 480-point k-mesh for the field's response in a reduced basis, 896-point k-mesh for the sum of the electric susceptibility, spin-polarised): 3.7 min on 16 vCPUs (AMD EPYC).", "phonopy, phonon spectrum and thermal properties from given force constants (4 atoms): 4 s on 4 vCPUs (Intel Xeon).", "phonopy, phonon density of states from given force constants (4 atoms): 3 s on 4 vCPUs (Intel Xeon).", "phonopy, phonon dispersion from given force constants (4 atoms): 1 s on 4 vCPUs (AMD EPYC).", "Together these used 73 vCPU-hours."]}}